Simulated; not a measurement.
{"formula": "Ba6PN2I3", "space_group": "C2/m", "property": "relaxed structure and formation energy", "method": {"name": "r²SCAN+rVV10", "program": "dft"}, "notes": ["A learned potential took the relaxation's first steps, and DFT finished it. No distortion of lower symmetry was looked for, except any that an order of spins or orbitals brings, so the crystal may be unstable against one.", "The values with spin–orbit coupling rest on a further run, with no atom moved. All the others leave it out.", "The hull is built from a list of measured and predicted phases of these elements, in the same method. Most of those were relaxed by a learned potential and then loosely by DFT, which in a few left the potential's cell as it was.", "A label such as Ba1 counts that element's sites, in the structure's order.", "Our list of phases has no other structure of this formula, so none was compared.", "The gap in r²SCAN+rVV10 is typically 20 to 30% too narrow, by our tests."], "values": {"formation_energy_eV_per_atom": -1.428, "energy_above_hull_meV_per_atom": 17, "cohesive_energy_eV_per_atom": 4.0, "band_gap_eV": 1.4, "gap_is_direct": true, "least_direct_gap_eV": 1.4, "density_g_per_cm3": 5.16, "volume_Å3_per_atom": 33.89, "magnetic_order": "none", "formation_energy_with_spin_orbit_eV_per_atom": -1.422, "band_gap_with_spin_orbit_eV": 1.39, "least_direct_gap_with_spin_orbit_eV": 1.39, "dimensions_of_bonding": 3, "is_polar": false, "nearest_neighbours_Å": {"Ba–N": 2.81, "Ba–P": 3.13, "Ba–I": 3.5}, "neighbours": {"Ba1": "2 N at 2.83 Å (101° apart), 1 P at 3.13 Å, 3 I (1 at 3.50 and 2 at 3.69 Å) and 1 Ba at 3.59 Å [BaN₂PI₃ octahedron, angles 68 to 101°]", "Ba2": "2 N at 2.81 and 2.83 Å (100° apart), 1 P at 3.15 Å, 3 I (1 at 3.53 and 2 at 3.74 Å) and 1 Ba at 3.63 Å [BaN₂PI₃ octahedron, angles 70 to 100°]", "P": "6 Ba (2 at 3.13 and 4 at 3.15 Å)", "N": "6 Ba (2 at 2.81 and 4 at 2.83 Å)", "I1": "6 Ba (2 at 3.50 and 4 at 3.74 Å)", "I2": "6 Ba (2 at 3.53, 2 at 3.69 and 2 at 3.74 Å)"}, "lowest_mixture_of_other_formulas": [{"formula": "Ba2NI", "space_group": "R-3m", "share_of_atoms": 0.667, "formation_energy_eV_per_atom": -1.312, "structure_is_by_analogy": true}, {"formula": "Ba2PI", "space_group": "R-3m", "share_of_atoms": 0.333, "formation_energy_eV_per_atom": -1.711, "structure_is_by_analogy": true}], "energy_above_that_mixture_meV_per_atom": 17}, "structure": {"cell": {"a": 7.516, "b": 13.027, "c": 8.683, "beta": 106.91}, "sites": [["Ba", "4i", 0.3067, 0, 0.8208], ["Ba", "8j", 0.2436, 0.1838, 0.1823], ["P", "2a", 0, 0, 0], ["N", "4g", 0, 0.3322, 0], ["I", "2d", 0, 0.5, 0.5], ["I", "4h", 0, 0.1582, 0.5]], "relaxed_in": "r²SCAN+rVV10", "before_relaxation": {"source": "a calculated one from the Alexandria database", "space_group": "C2/m", "cell": {"a": 7.64, "b": 13.236, "c": 8.81, "beta": 106.94}, "sites": [["Ba", "4i", 0.3029, 0, 0.8204], ["Ba", "8j", 0.2421, 0.1819, 0.1815], ["P", "2a", 0, 0, 0], ["N", "4g", 0, 0.3327, 0], ["I", "2d", 0, 0.5, 0.5], ["I", "4h", 0, 0.1599, 0.5]]}}, "notes_on_the_results": {"notes": ["Through its 1 P, 2 N and 3 I, each Ba shares edges with 12 Ba, and corners with 6 Ba (Ba–N/P/I–Ba 170 to 180°).", "The formation energy is relative to bcc Ba, black P (measured enthalpies usually start from red P or else from white P, which lies higher), N₂ molecules and solid I₂.", "No moments survive from a start with parallel spins.", "The band gap is direct, at the zone-boundary point k = (0.5, 0.5, −0.5). Here k is in the reciprocal axes of the conventional cell."], "on_the_method": {"known_error": "On compounds with a large volume per atom in our tests, it missed measured formation enthalpies by 0.06 eV per atom and volumes by 1.7% on average. Its competing phases and elements may have used any of our builds. Put on one zero, their energies agreed within 0.13 meV per atom in nine of ten, but about one magnetic run in fifty ended in another state."}}, "run_times": {"relaxation_and_ground_state": ["The learned potential PET-MAD, first guess at the structure, which DFT may not use (12 atoms): 13 s on 4 vCPUs (AMD EPYC).", "r²SCAN+rVV10 single point, 2 runs (12 atoms): 13 s (18 k-points) and 35 s (3×3×3 k-mesh, spin-polarised) on 4 vCPUs (Intel Xeon).", "r²SCAN+rVV10 single point (12 atoms, 100 k-points): 13 s on 16 vCPUs (Intel Xeon).", "r²SCAN+rVV10 relaxation (12 atoms, 3×3×3 k-mesh, 5 steps): 11 s on 16 vCPUs (Intel Xeon).", "r²SCAN+rVV10 single point with band energies, 2 runs (12 atoms, 3×3×3 k-mesh): 7 s (bands at 78 k-points) and 18 s (bands at 48 k-points) on 16 vCPUs.", "r²SCAN+rVV10+SOC single point with band energies (12 atoms, 18 k-points, bands at 9 k-points): 18 s on 16 vCPUs (Intel Xeon).", "Together these used 22 vCPU-minutes."]}}